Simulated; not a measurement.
{"series": "Core levels after a step on several surfaces: a surface X displaces CO from Co(CO)₃(NO)", "what_changes": "the surface", "about": "These values are gathered from the members' own records, and the series may have further members that aren't given here. A pair of members is compared in the methods that have both. The methods disagree on it if two put it in opposite orders, each by more than any stated margin, and it's otherwise too close to tell if one is within that margin. Signs are counted likewise. A percentage is null where the mean size is within the margin. Agreement between methods doesn't show that they're right.", "quantities": [{"quantity": "Co 2p3/2 binding energy from the clean face's vacuum level, in eV", "methods_and_checks": ["Plane-wave PAW DFT in VASP 6.6.1, as the difference of total energies with and without a core hole, corrected on a surface for the hole's periodic images. Each functional takes the same structure, which r²SCAN+rVV10 in our DFT code relaxed, mostly from a learned potential's proposal. Each element's binding energies are tied to one measured line, so the functionals' agreement on their size shows little, and it's their changes between members that test them. The runs have a frozen core, and on our test molecules r²SCAN's 2p shifts of Al, Si, P and S were on average 6 to 7% larger than all-electron PySCF's, by up to 0.6 eV, and some metals' were off by as large a share or more. A small shift whose initial- and final-state parts nearly cancel can be off by a larger one. A member with unlike atoms of an element gives the sort that its note names. Unless the quantity names an element, that atom can be of another element from one member to the next, as the one that binds comes first. Outside metals each face has its own zero, its vacuum level, so a change of binding energy between faces includes that of their potentials, and spectra wouldn't show it as it stands. Members can differ in their site and coverage, and their own records have the known errors."], "members": [{"member": "hydroxylated monoclinic HfO₂(-111), with 2.3 terminal OH and 2.3 bridging OH per nm²", "note": "2p3/2 of Co in C2CoNO3, bonded to N and 2 C, and to O of the surface; its sort is unchecked against measurements", "r²SCAN": 785.79, "HSE06": 785.71, "PBEsol": 785.69}, {"member": "hydroxylated α-Al₂O₃(0001), with 15.3 bridging OH per nm²", "note": "2p3/2 of Co in C2CoNO3, bonded to N and 2 C, and to O of the surface; its own record has a doubt; its sort is unchecked against measurements. Its energy was slow to settle, probably as electrons drifted into a level that the hole pulls down, so every functional's value may include some or all of that transfer.", "r²SCAN": 785.17, "HSE06": 785.11, "PBEsol": 785.1}, {"member": "α-cristobalite SiO₂(101) with 4.9 single silanols per nm²", "note": "2p3/2 of Co in C2CoNO3, bonded to N and 2 C, and to O of the surface; its sort is unchecked against measurements", "r²SCAN": 786.38, "HSE06": 786.26, "PBEsol": 786.27}, {"member": "β-Si₃N₄(0001) with 6.0 NH₂ and 6.0 NH per nm²", "note": "2p3/2 of Co in C2CoNO3, bonded to N and 2 C, and to N of the surface; its own record has a doubt; its sort is unchecked against measurements. Its energy was slow to settle, probably as electrons drifted into a level that the hole pulls down, so every functional's value may include some or all of that transfer.", "r²SCAN": 784.62, "HSE06": 784.57, "PBEsol": 784.53}], "agreement": {"margin": 0.1, "all methods": {"on_each_member's_sign": {"agree": 4, "disagree": 0}, "on_each_pair's_order": {"agree": 6, "disagree": 0}}, "HSE06 against r²SCAN": {"on_each_member's_sign": {"agree": 4, "disagree": 0}, "on_each_pair's_order": {"agree": 6, "disagree": 0}, "mean_difference": -0.0775, "mean_absolute_difference_as_percent_of_the_mean_size": 0.0, "mean_absolute_difference_in_changes_between_members_as_percent_of_their_mean_size": 3.9}, "PBEsol against r²SCAN": {"on_each_member's_sign": {"agree": 4, "disagree": 0}, "on_each_pair's_order": {"agree": 6, "disagree": 0}, "mean_difference": -0.0925, "mean_absolute_difference_as_percent_of_the_mean_size": 0.0, "mean_absolute_difference_in_changes_between_members_as_percent_of_their_mean_size": 2.2}}}, {"quantity": "O 1s binding energy from the clean face's vacuum level, in eV", "methods_and_checks": ["Plane-wave PAW DFT in VASP 6.6.1, as the difference of total energies with and without a core hole, corrected on a surface for the hole's periodic images. Each functional takes the same structure, which r²SCAN+rVV10 in our DFT code relaxed, mostly from a learned potential's proposal. Each element's binding energies are tied to one measured line, so the functionals' agreement on their size shows little, and it's their changes between members that test them. The runs have a frozen core, and on our test molecules r²SCAN's 2p shifts of Al, Si, P and S were on average 6 to 7% larger than all-electron PySCF's, by up to 0.6 eV, and some metals' were off by as large a share or more. A small shift whose initial- and final-state parts nearly cancel can be off by a larger one. A member with unlike atoms of an element gives the sort that its note names. Unless the quantity names an element, that atom can be of another element from one member to the next, as the one that binds comes first. Outside metals each face has its own zero, its vacuum level, so a change of binding energy between faces includes that of their potentials, and spectra wouldn't show it as it stands. Members can differ in their site and coverage, and their own records have the known errors."], "members": [{"member": "hydroxylated monoclinic HfO₂(-111), with 2.3 terminal OH and 2.3 bridging OH per nm²", "note": "1s of O in C2CoNO3, bonded to N; its sort is unchecked against measurements", "r²SCAN": 538.3, "HSE06": 538.03, "PBEsol": 538.45}, {"member": "hydroxylated α-Al₂O₃(0001), with 15.3 bridging OH per nm²", "note": "1s of O in C2CoNO3, bonded to N; its own record has a doubt; its sort is unchecked against measurements. Its energy was slow to settle, probably as electrons drifted into a level that the hole pulls down, so every functional's value may include some or all of that transfer.", "r²SCAN": 537.72, "HSE06": 537.47, "PBEsol": 537.89}, {"member": "α-cristobalite SiO₂(101) with 4.9 single silanols per nm²", "note": "1s of O in C2CoNO3, bonded to N; its sort is unchecked against measurements", "r²SCAN": 538.98, "HSE06": 538.66, "PBEsol": 539.14}, {"member": "β-Si₃N₄(0001) with 6.0 NH₂ and 6.0 NH per nm²", "note": "1s of O in C2CoNO3, bonded to N; its own record has a doubt; its sort is unchecked against measurements. Its energy was slow to settle, probably as electrons drifted into a level that the hole pulls down, so every functional's value may include some or all of that transfer.", "r²SCAN": 537.03, "HSE06": 536.78, "PBEsol": 537.17}], "agreement": {"margin": 0.1, "all methods": {"on_each_member's_sign": {"agree": 4, "disagree": 0}, "on_each_pair's_order": {"agree": 6, "disagree": 0}}, "HSE06 against r²SCAN": {"on_each_member's_sign": {"agree": 4, "disagree": 0}, "on_each_pair's_order": {"agree": 6, "disagree": 0}, "mean_difference": -0.273, "mean_absolute_difference_as_percent_of_the_mean_size": 0.1, "mean_absolute_difference_in_changes_between_members_as_percent_of_their_mean_size": 3.6}, "PBEsol against r²SCAN": {"on_each_member's_sign": {"agree": 4, "disagree": 0}, "on_each_pair's_order": {"agree": 6, "disagree": 0}, "mean_difference": 0.155, "mean_absolute_difference_as_percent_of_the_mean_size": 0.0, "mean_absolute_difference_in_changes_between_members_as_percent_of_their_mean_size": 1.6}}}, {"quantity": "N 1s binding energy from the clean face's vacuum level, in eV", "methods_and_checks": ["Plane-wave PAW DFT in VASP 6.6.1, as the difference of total energies with and without a core hole, corrected on a surface for the hole's periodic images. Each functional takes the same structure, which r²SCAN+rVV10 in our DFT code relaxed, mostly from a learned potential's proposal. Each element's binding energies are tied to one measured line, so the functionals' agreement on their size shows little, and it's their changes between members that test them. The runs have a frozen core, and on our test molecules r²SCAN's 2p shifts of Al, Si, P and S were on average 6 to 7% larger than all-electron PySCF's, by up to 0.6 eV, and some metals' were off by as large a share or more. A small shift whose initial- and final-state parts nearly cancel can be off by a larger one. A member with unlike atoms of an element gives the sort that its note names. Unless the quantity names an element, that atom can be of another element from one member to the next, as the one that binds comes first. Outside metals each face has its own zero, its vacuum level, so a change of binding energy between faces includes that of their potentials, and spectra wouldn't show it as it stands. Members can differ in their site and coverage, and their own records have the known errors."], "members": [{"member": "hydroxylated monoclinic HfO₂(-111), with 2.3 terminal OH and 2.3 bridging OH per nm²", "note": "1s of N in C2CoNO3, bonded to O and Co; its own record has a doubt; its sort is unchecked against measurements. Its energy was slow to settle, probably as electrons drifted into a level that the hole pulls down, so every functional's value may include some or all of that transfer.", "r²SCAN": 406.63, "HSE06": 406.8, "PBEsol": 406.7}, {"member": "hydroxylated α-Al₂O₃(0001), with 15.3 bridging OH per nm²", "note": "1s of N in C2CoNO3, bonded to O and Co; its own record has a doubt; its sort is unchecked against measurements. Its energy was slow to settle, probably as electrons drifted into a level that the hole pulls down, so every functional's value may include some or all of that transfer. Its values, but for PBEsol's, are from a second start, which stops sooner, with less transfer of electrons, and where a transfer is real the first may be the better.", "r²SCAN": 406.0, "HSE06": 406.19, "PBEsol": 406.08}, {"member": "α-cristobalite SiO₂(101) with 4.9 single silanols per nm²", "note": "1s of N in C2CoNO3, bonded to O and Co; its sort is unchecked against measurements", "r²SCAN": 407.14, "HSE06": 407.26, "PBEsol": 407.22}, {"member": "β-Si₃N₄(0001) with 6.0 NH₂ and 6.0 NH per nm²", "note": "1s of N in C2CoNO3, bonded to O and Co; its own record has a doubt; its sort is unchecked against measurements. Its energy was slow to settle, probably as electrons drifted into a level that the hole pulls down, so every functional's value may include some or all of that transfer. Its values, but for PBEsol's, are from a second start, which stops sooner, with less transfer of electrons, and where a transfer is real the first may be the better.", "r²SCAN": 405.24, "HSE06": 405.42, "PBEsol": 405.31}], "agreement": {"margin": 0.1, "all methods": {"on_each_member's_sign": {"agree": 4, "disagree": 0}, "on_each_pair's_order": {"agree": 6, "disagree": 0}}, "HSE06 against r²SCAN": {"on_each_member's_sign": {"agree": 4, "disagree": 0}, "on_each_pair's_order": {"agree": 6, "disagree": 0}, "mean_difference": 0.165, "mean_absolute_difference_as_percent_of_the_mean_size": 0.0, "mean_absolute_difference_in_changes_between_members_as_percent_of_their_mean_size": 3.5}, "PBEsol against r²SCAN": {"on_each_member's_sign": {"agree": 4, "disagree": 0}, "on_each_pair's_order": {"agree": 6, "disagree": 0}, "mean_difference": 0.075, "mean_absolute_difference_as_percent_of_the_mean_size": 0.0, "mean_absolute_difference_in_changes_between_members_as_percent_of_their_mean_size": 0.6}}}, {"quantity": "C 1s binding energy from the clean face's vacuum level, in eV", "methods_and_checks": ["Plane-wave PAW DFT in VASP 6.6.1, as the difference of total energies with and without a core hole, corrected on a surface for the hole's periodic images. Each functional takes the same structure, which r²SCAN+rVV10 in our DFT code relaxed, mostly from a learned potential's proposal. Each element's binding energies are tied to one measured line, so the functionals' agreement on their size shows little, and it's their changes between members that test them. The runs have a frozen core, and on our test molecules r²SCAN's 2p shifts of Al, Si, P and S were on average 6 to 7% larger than all-electron PySCF's, by up to 0.6 eV, and some metals' were off by as large a share or more. A small shift whose initial- and final-state parts nearly cancel can be off by a larger one. A member with unlike atoms of an element gives the sort that its note names. Unless the quantity names an element, that atom can be of another element from one member to the next, as the one that binds comes first. Outside metals each face has its own zero, its vacuum level, so a change of binding energy between faces includes that of their potentials, and spectra wouldn't show it as it stands. Members can differ in their site and coverage, and their own records have the known errors."], "members": [{"member": "hydroxylated monoclinic HfO₂(-111), with 2.3 terminal OH and 2.3 bridging OH per nm²", "note": "1s of C in C2CoNO3, bonded to O and Co; its own record has a doubt; its sort is unchecked against measurements. Its energy was slow to settle, probably as electrons drifted into a level that the hole pulls down, so every functional's value may include some or all of that transfer.", "r²SCAN": 292.04, "HSE06": 292.55, "PBEsol": 292.0}, {"member": "hydroxylated α-Al₂O₃(0001), with 15.3 bridging OH per nm²", "note": "1s of C in C2CoNO3, bonded to O and Co; its own record has a doubt; its sort is unchecked against measurements. Its energy was slow to settle, probably as electrons drifted into a level that the hole pulls down, so every functional's value may include some or all of that transfer.", "r²SCAN": 291.55, "HSE06": 292.09, "PBEsol": 291.51}, {"member": "α-cristobalite SiO₂(101) with 4.9 single silanols per nm²", "note": "1s of C in C2CoNO3, bonded to O and Co; its sort is unchecked against measurements", "r²SCAN": 292.77, "HSE06": 293.3, "PBEsol": 292.7}, {"member": "β-Si₃N₄(0001) with 6.0 NH₂ and 6.0 NH per nm²", "note": "1s of C in C2CoNO3, bonded to O and Co; its own record has a doubt; its sort is unchecked against measurements. Its energy was slow to settle, probably as electrons drifted into a level that the hole pulls down, so every functional's value may include some or all of that transfer.", "r²SCAN": 290.92, "HSE06": 291.47, "PBEsol": 290.88}], "agreement": {"margin": 0.1, "all methods": {"on_each_member's_sign": {"agree": 4, "disagree": 0}, "on_each_pair's_order": {"agree": 6, "disagree": 0}}, "HSE06 against r²SCAN": {"on_each_member's_sign": {"agree": 4, "disagree": 0}, "on_each_pair's_order": {"agree": 6, "disagree": 0}, "mean_difference": 0.532, "mean_absolute_difference_as_percent_of_the_mean_size": 0.2, "mean_absolute_difference_in_changes_between_members_as_percent_of_their_mean_size": 2.2}, "PBEsol against r²SCAN": {"on_each_member's_sign": {"agree": 4, "disagree": 0}, "on_each_pair's_order": {"agree": 6, "disagree": 0}, "mean_difference": -0.0475, "mean_absolute_difference_as_percent_of_the_mean_size": 0.0, "mean_absolute_difference_in_changes_between_members_as_percent_of_their_mean_size": 1.5}}}, {"quantity": "shift from the substrate's own line, of a surface atom that the species has changed, in eV", "methods_and_checks": ["Plane-wave PAW DFT in VASP 6.6.1, as the difference of total energies with and without a core hole, corrected on a surface for the hole's periodic images. Each functional takes the same structure, which r²SCAN+rVV10 in our DFT code relaxed, mostly from a learned potential's proposal. Each element's binding energies are tied to one measured line, so the functionals' agreement on their size shows little, and it's their changes between members that test them. The runs have a frozen core, and on our test molecules r²SCAN's 2p shifts of Al, Si, P and S were on average 6 to 7% larger than all-electron PySCF's, by up to 0.6 eV, and some metals' were off by as large a share or more. A small shift whose initial- and final-state parts nearly cancel can be off by a larger one. A member with unlike atoms of an element gives the sort that its note names. Unless the quantity names an element, that atom can be of another element from one member to the next, as the one that binds comes first. Outside metals each face has its own zero, its vacuum level, so a change of binding energy between faces includes that of their potentials, and spectra wouldn't show it as it stands. Members can differ in their site and coverage, and their own records have the known errors."], "members": [{"member": "hydroxylated monoclinic HfO₂(-111), with 2.3 terminal OH and 2.3 bridging OH per nm²", "note": "1s of surface O bonded to 3 Hf, and to Co of the species; its sort is unchecked against measurements", "r²SCAN": 0.45, "HSE06": 0.43, "PBEsol": 0.45}, {"member": "hydroxylated α-Al₂O₃(0001), with 15.3 bridging OH per nm²", "note": "1s of surface O bonded to H and 2 Al, and to Co of the species; its sort is unchecked against measurements", "r²SCAN": 1.68, "HSE06": 1.66, "PBEsol": 1.6}, {"member": "α-cristobalite SiO₂(101) with 4.9 single silanols per nm²", "note": "1s of surface O bonded to H and Si, and to Co of the species; its sort is unchecked against measurements", "r²SCAN": 1.14, "HSE06": 1.11, "PBEsol": 1.09}, {"member": "β-Si₃N₄(0001) with 6.0 NH₂ and 6.0 NH per nm²", "note": "1s of surface N bonded to 2 H and Si, and to Co of the species; its sort is unchecked against measurements", "r²SCAN": 2.13, "HSE06": 2.13, "PBEsol": 2.0}], "agreement": {"margin": 0.1, "all methods": {"on_each_member's_sign": {"agree": 4, "disagree": 0}, "on_each_pair's_order": {"agree": 6, "disagree": 0}}, "HSE06 against r²SCAN": {"on_each_member's_sign": {"agree": 4, "disagree": 0}, "on_each_pair's_order": {"agree": 6, "disagree": 0}, "mean_difference": -0.0175, "mean_absolute_difference_as_percent_of_the_mean_size": 1.3, "mean_absolute_difference_in_changes_between_members_as_percent_of_their_mean_size": 1.6}, "PBEsol against r²SCAN": {"on_each_member's_sign": {"agree": 4, "disagree": 0}, "on_each_pair's_order": {"agree": 6, "disagree": 0}, "mean_difference": -0.065, "mean_absolute_difference_as_percent_of_the_mean_size": 4.8, "mean_absolute_difference_in_changes_between_members_as_percent_of_their_mean_size": 7.5}}}]}